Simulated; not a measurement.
{"formula": "Mn2P", "space_group": "P-62m", "property": "surface energy and work function", "of": {"face": "(1 1 -2 1)", "terminations": ["MnP, with Mn at 0.41 Å beneath it as cut", "2 P, with 2 Mn at 0.25 Å beneath it as cut"]}, "method": {"name": "r²SCAN on a slab", "program": "dft", "known_error": "In our r²SCAN tests on four faces of Fe and Ni, work functions were 0.25 to 1.0 eV too low, and Fe's mean surface energy matched measurement; other magnets' are untested."}, "notes": ["The slab was started in the crystal's magnetic order, and no other was tried at the face.", "The surface stress is rough: in our test on one face of a metal, it went from 0.8 to 1.9 N/m with the mesh and the thickness.", "The moments are sizes, for each element's outermost atoms, however deep those lie. Each is within a sphere whose radius is about 0.4 of its atom's shortest bond, so a change in that bond at the face changes the value by that alone.", "The cut breaks 24.5 Mn–P (2.30 to 2.57 Å) and 22.4 Mn–Mn (2.68 to 2.85 Å) bonds per nm², for the two new faces together.", "The slab's two sides differ, so its energy and stress are their means, and any pair of numbers is in the order of the terminations.", "The slab is bare and stoichiometric. A learned potential (PET-OMat) chose its cut and starting positions, from which r²SCAN relaxed it, with its middle held. A reconstruction may have been missed, and no other thickness was tried.", "The remaining notes are on the crystal's structure and ground state.", "A real form can lie above another if it is made at high pressure or temperature. DFT can also misrank two forms, as r²SCAN puts rutile above anatase, and hcp Co above bcc.", "r²SCAN can give a metal moments that are too large, or that the real one lacks, and can choose the wrong order.", "r²SCAN's large moments on Mn made several metals' volumes over 5% too large in our tests."], "caution": "The crystal's structure or ground state is in some doubt; see the notes after the results.", "values": {"mean_surface_energy_J_per_m2": 1.37, "work_function_eV": [4.17, 4.4], "mean_tensile_surface_stress_averaged_over_directions_N_per_m": -0.1, "outer_atoms_move_out_from_slab_middle_A": [{"P": 0.26, "Mn": 0.04}, {"P": -0.01}], "moment_within_spheres_of_topmost_atoms_μB": [{"Mn": 3.27}, {"Mn": 3.61}], "their_moment_within_spheres_in_the_crystal_μB": [{"Mn": 2.46}, {"Mn": 3.24}]}, "structure": {"cell": {"a": 6.163, "c": 3.405}, "sites": [["Mn", "3f", 0.4068, 0, 0], ["Mn", "3g", 0.7437, 0, 0.5], ["P", "1a", 0, 0, 0], ["P", "2d", "1/3", "2/3", 0.5]], "relaxed_in": "r²SCAN", "starting_structure": "a measured one from the Crystallography Open Database", "slab": {"atoms": 45, "thickness_A": 11.4, "surface_cell": {"a": 7.04, "b": 7.04, "gamma": 98.5}}}, "ground_state": {"method": "r²SCAN", "program": "dft", "energy_above_hull_meV_per_atom": 13, "magnetic_order": "ferrimagnetic", "kind_of_order_is_decided_in_this_method": false}, "notes_on_the_results": {"notes": ["The remaining notes are on the crystal's structure and ground state.", "The crystal lies 13 meV per atom above another structure of this formula, one built by analogy with a form of V₂P, in space group Pnma.", "The magnetic order is undecided, since the lowest states are too close to rank with confidence.", "A non-collinear magnetic order, of which none was calculated, is likely to be lower.", "In its magnetic order, a distortion shifts atoms by up to 0.10 Å, which is averaged out in the structure that is given."]}, "run_times": {"this_property": ["The learned potential PET-OMat, first guess at the structure, which DFT may not use (9 atoms): 7 s on 4 vCPUs (AMD EPYC).", "The learned potential PET-OMat, screening and relaxations of candidate slabs, 3 runs (at most 96 atoms): from 41 s (1 face) to 3.5 min (12 faces) on 16 vCPUs, summing to 5.0 min.", "r²SCAN relaxation in a fixed cell, 3 runs (spin-polarised, cell with vacuum): from 79 s (18 atoms, 66 k-points, 7 steps) to 3.2 min (45 atoms, 36 k-points, 6 steps) on 16 vCPUs (AMD EPYC), summing to 6.6 min.", "r²SCAN single point, 6 runs (spin-polarised): from 35 s (9 atoms, 1,620 k-points) to 3.9 min (45 atoms, 64 k-points, cell with vacuum) on 16 vCPUs (AMD EPYC), summing to 10 min.", "Together these used 5.8 vCPU-hours.", "These runs were for 3 cuts of its faces together."]}}